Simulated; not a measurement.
{"formula": "BaLa2Ti3O10", "space_group": "Cmcm", "property": "relaxed structure and formation energy", "method": {"name": "r²SCAN", "program": "dft", "known_error": "On oxides and halides in our tests, it missed measured formation enthalpies by 0.07 eV per atom and volumes by 1% on average. Its competing phases and elements may have used any of our builds. Put on one zero, their energies agreed within 0.13 meV per atom in nine of ten, but about one magnetic run in fifty ended in another state."}, "notes": ["The hull is built from a list of measured and predicted phases of these elements, in the same method. Most of those were relaxed by a learned potential and then loosely by DFT, which in a few left the potential's cell as it was.", "In our tests the cohesive energies of 22 transition metals missed by 0.4 eV per atom on average, and a compound carries its elements' errors in proportion.", "A label such as La1 counts that element's sites, in the structure's order.", "The formation energy is relative to bcc Ba, double hcp La, ω-Ti (lower in r²SCAN than its usual form) and O₂ molecules.", "The gap in r²SCAN is typically 20 to 30% too narrow, by our tests."], "structure": {"cell": {"a": 3.914, "b": 28.37, "c": 7.679}, "sites": [["Ba", "4c", 0, 0.2589, 0.25], ["La", "4c", 0, 0.4266, 0.25], ["La", "4c", 0, 0.579, 0.25], ["Ti", "4a", 0, 0, 0], ["Ti", "8f", 0, 0.1473, 0.5039], ["O", "4b", 0, 0.5, 0], ["O", "4c", 0, 0.1456, 0.25], ["O", "4c", 0, 0.875, 0.25], ["O", "4c", 0, 0.9865, 0.25], ["O", "8f", 0, 0.0669, 0.0424], ["O", "8f", 0, 0.2081, 0.5433], ["O", "8f", 0, 0.367, 0.0064]], "relaxed_in": "r²SCAN", "before_relaxation": {"source": "a calculated one from the Materials Project", "space_group": "Cmc2_1", "cell": {"a": 3.919, "b": 29.091, "c": 7.745}, "sites": [["Ba", "4a", 0, 0.2341, 0], ["La", "4a", 0, 0.0736, 0.0014], ["La", "4a", 0, 0.0746, 0.5013], ["Ti", "4a", 0, 0.3554, 0.2495], ["Ti", "4a", 0, 0.3553, 0.7506], ["Ti", "4a", 0, 0.5, 0.2502], ["O", "4a", 0, 0, 0.2424], ["O", "4a", 0, 0.1305, 0.2478], ["O", "4a", 0, 0.1303, 0.7536], ["O", "4a", 0, 0.2942, 0.2708], ["O", "4a", 0, 0.294, 0.7282], ["O", "4a", 0, 0.3669, 0.0009], ["O", "4a", 0, 0.3717, 0.5012], ["O", "4a", 0, 0.4335, 0.2408], ["O", "4a", 0, 0.4335, 0.7628], ["O", "4a", 0, 0.4966, 0.4983]]}}, "values": {"formation_energy_eV_per_atom": -3.567, "energy_above_hull_meV_per_atom": 0, "cohesive_energy_eV_per_atom": 6.84, "band_gap_eV": 2.53, "gap_is_direct": false, "least_direct_gap_eV": 2.56, "density_g_per_cm3": 5.6, "volume_Å3_per_atom": 13.32, "magnetic_order": "none", "dimensions_of_bonding": 3, "is_polar": false, "nearest_neighbours_Å": {"Ti–O": 1.75, "La–O": 2.44, "Ba–O": 2.67}, "neighbours": {"Ba": "7 O (2 at 2.67, 4 at 2.69 and 1 at 3.21 Å) [2 more O at 3.59 Å]", "La1": "12 O at 2.44 to 2.98 Å [distorted LaO₁₂ cuboctahedron]", "La2": "10 O at 2.50 to 2.95 Å [2 more O at 3.27 Å]", "Ti1": "6 O (2 at 1.93 and 4 at 1.96 Å) [TiO₆ octahedron]", "Ti2": "6 O (5 at 1.75 to 2.00 and 1 at 2.31 Å) [TiO₆ octahedron, uneven bonds, angles 79 to 101°]", "O1": "2 Ti at 1.96 Å (180° apart) and 4 La (2 at 2.83 and 2 at 2.95 Å)", "O2": "2 Ti at 1.95 Å (177° apart), 2 La at 2.72 Å and 1 Ba at 3.21 Å", "O3, O4 and O7": "2 Ti at 1.96 to 2.00 Å (143 to 157° apart) and 2 La at 2.44 to 2.59 Å", "O5": "2 Ti at 1.93 and 2.31 Å (161° apart) and 4 La (2 at 2.55 and 2 at 2.98 Å)", "O6": "1 Ti at 1.75 Å and 3 Ba (1 at 2.67 and 2 at 2.69 Å)"}, "shortest_distances_of_other_pairs_Å": {"La–Ti": 3.38, "Ba–Ti": 3.72, "Ti–Ti": 3.78, "La–La": 3.84, "Ba–Ba": 3.91}, "lowest_mixture_of_other_formulas": [{"formula": "La2Ti2O7", "space_group": "P2_1", "share_of_atoms": 0.688, "formation_energy_eV_per_atom": -3.639, "structure_is_from": "the Materials Project"}, {"formula": "BaTiO3", "space_group": "R3m", "share_of_atoms": 0.312, "formation_energy_eV_per_atom": -3.408, "structure_is_from": "the Materials Project"}], "energy_above_that_mixture_meV_per_atom": 0}, "measured": ["Measured on BaLa2Ti3O10 (C222): band gap 3.33 eV (powder, diffuse reflectance)."], "notes_on_the_results": {"notes": ["DFT reaches this structure both by itself and after a learned potential has taken the relaxation's first steps. No distortion of lower symmetry was looked for, except any that an order of spins or orbitals brings, so the crystal may be unstable against one.", "The crystal's relaxation began in space group Cmc2_1 with 32 atoms in the primitive cell, and ended within 0.03 Å of the higher symmetry of space group Cmcm.", "Through its 7 O, Ba shares edges with 6 Ba and 2 Ti, and corners with 2 La and 4 Ti. Through its 12 O, La1 shares faces with 4 La and 8 Ti, an edge with 1 La, and corners with 6 La. Through its 10 O, La2 shares faces with 4 La and 4 Ti, edges with 1 La and 4 Ti, and corners with 2 Ba and 6 La. Through its 6 O, Ti1 shares faces with 4 La, edges with 4 La, and corners with 6 Ti (Ti–O–Ti 157 to 180°). Through its 6 O, Ti2 shares faces with 4 La, an edge with 1 Ba, and corners with 2 Ba and 5 Ti (Ti–O–Ti 143 to 177°).", "Another structure of this formula, one built by analogy with a form of BaNd₂Ti₃O₁₀, in space group P2_1/m, lies 4 meV per atom below the crystal, which counts as a tie, and has nearly the same volume.", "The relaxed crystal is itself among the listed phases, one from the Materials Project, and the Materials Project or the COD lists a sample in that entry's space group, which needn't be the relaxed crystal's.", "No moments survive from a start with parallel spins.", "The band gap is indirect, from the zone-boundary point k = (0.5, 0.5, 0) to Γ. The least direct gap lies at the zone-boundary point k = (0, 1, 0). Here k is in the reciprocal axes of the conventional cell."]}, "run_times": {"relaxation_and_ground_state": ["The learned potential PET-MAD, first guess at the structure, which DFT may not use (32 atoms): 23 s on 4 vCPUs (AMD EPYC).", "r²SCAN single point, 2 runs (32 atoms, 36 k-points, spin-polarised): 21 to 26 s each on 16 vCPUs (AMD EPYC).", "r²SCAN relaxation, 3 runs (32 atoms): from 24 s (20 k-points, 7 steps) to 44 s (36 k-points, 9 steps) on 16 vCPUs (AMD EPYC), summing to 1.9 min.", "r²SCAN single point with band energies, 2 runs (32 atoms, 36 k-points): 32 s (bands at 21 k-points) and 36 s (bands at 51 k-points) on 16 vCPUs (AMD EPYC).", "Together these used 62 vCPU-minutes."]}}